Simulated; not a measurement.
{"formula": "Rb3Na2ScF9", "space_group": "P-3m1", "property": "band gap", "method": {"name": "HSE06, without phonons or spin–orbit coupling", "program": "The DFT code, with its own PAW data", "known_error": "We have no test on such magnets, and in our tests on 44 magnetic insulators of 3d metals HSE06 missed the measured gap by 0.7 eV on average."}, "notes": ["The remaining notes are on the crystal's structure and ground state.", "r²SCAN can give a metal moments that are too large, or that the real one lacks, and can choose the wrong order."], "caution": "The crystal's structure or ground state is in some doubt; see the notes after the results.", "structure": {"cell": {"a": 6.019, "c": 7.673}, "sites": [["Rb", "1a", 0, 0, 0], ["Rb", "2d", "1/3", "2/3", 0.3256], ["Na", "2d", "1/3", "2/3", 0.8125], ["Sc", "1b", 0, 0, 0.5], ["F", "3e", 0.5, 0, 0], ["F", "6i", 0.1572, 0.8428, 0.6519]], "relaxed_in": "r²SCAN", "starting_structure": "a calculated one from the Alexandria database"}, "values": {"band_gap_eV": 0.26, "gap_type": null, "least_direct_gap_eV": null, "sizes_of_the_largest_moments_within_atomic_spheres_μB": {"F": 0.34}}, "ground_state": {"method": "r²SCAN", "program": "dft", "energy_above_hull_meV_per_atom": 39, "band_gap_eV": 0.0, "magnetic_order": "ferromagnetic", "kind_of_order_is_decided_in_this_method": false}, "notes_on_the_results": {"notes": ["By itself the majority spin has a gap of 9.35 eV, and the minority spin one of 0.26.", "The band edges were sought over the whole zone, but the least direct gap wasn't.", "HSE06's state is the lowest that the DFT code found in a search among other orbitals, spin states and valences, in the ground state's cell and magnetic order.", "It lies 1.4 meV per atom below the state that HSE06 reaches without a search, which has no gap.", "So the result hangs on a very small difference in energy.", "Its orbitals appear to be complex ones, which carry currents even without spin–orbit coupling, since the DFT code gave up the symmetry between k and −k for them.", "Exact exchange can favour those in a structure that is held symmetric, whereas a distortion might favour real orbitals, with another gap.", "The search can miss a lower state, and doesn't try orders of the charges or orbitals that need a larger cell.", "The gap is from a k-mesh of 100 points, and changes by under 1% on one of 294.", "The remaining notes are on the crystal's structure and ground state.", "The magnetic order is undecided, since the lowest states are too close to rank with confidence.", "The ground state's Fermi level lies about 0.1 eV below a gap of about 7.5 eV, with 1 hole between them for every 15 atoms. The crystal's carriers and moments are those of holes in its anions' p bands. A functional without exact exchange spreads such holes too far, and so can a hybrid on the same symmetric structure. A real crystal would probably trap them, on single anions or in bonds between two, and not be a magnetic metal."]}, "run_times": {"this_property": ["HSE06 single point (15 atoms, 100 k-points, spin-polarised): 69 s on 16 vCPUs (Intel Xeon).", "HSE06 search for a lower state of the electrons (15 atoms, 100 k-points, spin-polarised): 8.7 min on 16 vCPUs (Intel Xeon).", "HSE06 single point with a search for the band edges (15 atoms, 100 k-points, spin-polarised): 4.6 min on 16 vCPUs (Intel Xeon).", "HSE06 single point with a search for the band edges, on a denser k-mesh (15 atoms, 294 k-points, spin-polarised): 5.6 min on 16 vCPUs (Intel Xeon).", "Together these used 5.3 vCPU-hours."]}}